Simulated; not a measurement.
{"step": "Si• + H₂O → Si–OH + H", "site": "a dangling bond on Si, backed by one Ge, one O and one Si", "place": "0.7 Å into the Si₀.₅Ge₀.₅ from interface 1, the upper (001) face of Si₀.₅Ge₀.₅ under SiO₂", "stack": "HfO₂/SiO₂ on Si₀.₅Ge₀.₅(001)", "series": ["a molecule that passivates one dangling bond and frees an H atom (at H102, a dangling bond on Si, backed by one Ge, one O and one Si) in a stack of HfO₂/SiO₂ on Si₀.₅Ge₀.₅(001), by the molecule", "the step X• + H₂O → X–OH + H (X is the site's own atom), at the dangling bonds in a stack of HfO₂/SiO₂ on Si₀.₅Ge₀.₅(001)", "X• + H₂O → X–OH + H (X is the site's own atom), at the dangling bond that H102 leaves in a stack of HfO₂/SiO₂ on Si(001), and in stacks of the same bonding, by the channel's share of Ge"], "model": "The clean cell has 289 atoms and is 10.9 × 10.9 Å in the plane. It repeats 16 Å of Si₀.₅Ge₀.₅, 6 Å of amorphous SiO₂, 10 Å of amorphous HfO₂ and 6 Å of amorphous SiO₂, with no vacuum. The cell is a periodic stack of 16 Å of Si₀.₅Ge₀.₅(001), at Si's r²SCAN lattice in the plane, and 10 Å of amorphous HfO₂, of about 9.5 g/cm³, with 6 Å of amorphous SiO₂ between them on each side. The alloy is ordered, and its outermost plane on each face is all Si. The channel's two faces have 24 Si–O and 4 Si–H bonds, and 2 Si–Si between their own atoms. The film has just enough oxygen to close every shell. The learned potentials NEP89 and PET-MAD melted the film and cooled it over about 160 ps, with restraints that kept the faces' chosen bonds, the layers and a small dipole, and kept it from crystallising. It was chosen from several such quenches for a clean gap and a weak field in the channel, in r²SCAN, as HfO₂/SiO₂ on Si(001), whose elements were then changed. r²SCAN made and undid 12 defects in it, to let it settle, and relaxed its atoms and its period. A real interface has many local structures, and this is only one model.", "method": "Plane-wave PAW DFT in our DFT code, with waves that fade out about a cutoff of 510 eV and end at 561, the one k-point (¼, ¼, ¼) and 0.01 eV of Gaussian smearing. A model of springs sketched routes for this step, with its possible partners and the sides from which they meet. PET-MAD and another learned potential followed those, and proposed 8 routes. The meta-GGA r²SCAN took a single point at each one's top, and relaxed the ends of the lowest 5, with all atoms free in a fixed lattice. It ran a climbing-image nudged elastic band of five inner images on 3 of them, and the one with about the lowest top is given, with a preference for the named bonds and for low ends. The screened hybrid HSE06 then relaxed that route's ends and band again. The values in the double range-separated hybrid HISS and the long-range corrected hybrid LC-ωPBE are single points on HSE06's structures. The values in r²SCAN+rVV10 and the GGA RPBE are single points on r²SCAN's structures. The periodic images of each stage's fitted dipole are removed by this study's own model of layered dielectrics. Every functional's start, top and end were solved with a search for lower electronic states. This is one step at one site of one model, and another mechanism can be lower. The energies have no vibrations, tunnelling or temperature.", "known_errors": "Against 10 measured activation energies of H₂'s reaction with dangling bonds and of the H's loss, with zero-point terms, HSE06 was 0.35 eV off on average (16% of their size). That missed our marks, but beat predicting no change between like cases. The others' mean misses were: HISS 0.36 eV (17%), r²SCAN 0.39 eV (18%). At the Si and Ge of a channel, its barriers counted from H₂ in the gas were on average 0.33 eV too low (21%), and its energies to free an H atom 0.48 eV too high (18%). Some of the measured barriers count from H₂ dissolved in the oxide, which could move that first error by 0.1 eV (6%) either way. Those are all in Si, SiGe, SiC or SiO₂, and no other material's, passivant's or step's energy was checked. In 162 cases drawn at random, a wider search from another seed found a top over 0.1 eV lower in r²SCAN for 11, by up to 1.05 eV (65% of its barrier). In 124 cases, VASP's r²SCAN barrier on the same structures differed by 0.01 eV on average (0.9%). A site alone was relaxed once from the clean stack's structure, with no search for lower forms. ", "notes": ["In HSE06 the molecule starts bonded to Hf140, 1.46 eV under the separated parts, so the barrier from the start includes freeing it from there.", "In HSE06 and r²SCAN the H that is given off ends bonded to Si77, and not as a free atom.", "In r²SCAN another route's end, with the products placed otherwise, lies 0.71 eV under this one's, so the barrier from there is that much higher.", "The two paths differ in whether Ge69–Si77 changes, so some of the functionals' spread may come from that.", "An H lies between its bonds at only one of HSE06's and r²SCAN's tops. So r²SCAN's zero-point terms may not suit the hybrids' barriers, and neither the hybrids' rates nor an isotope ratio is given.", "In r²SCAN, r²SCAN+rVV10 and RPBE the end has a hole in the stack's own bands, or on atoms further from the site. Its energy then may depend on this thin cell, so no barrier or reaction energy uses it."], "conventions": "The reaction energy is the end's less the start's. Each is this route's own local minimum, with the reactants or the products side by side, and their lowest form can lie well under it. Atoms keep their numbers in the clean stack, but for added ones and the site's own H, which follow those, and z runs across the layers. Each near atom is given in one periodic image, so a bond may cross the cell's edge. An IAO charge is an atom's charge in our DFT code's intrinsic atomic orbitals.", "bonds_in_HSE06": {"broken": ["Ge69–Si77", "Hf140–O290", "O290–H292"], "formed": ["Si77–H292", "Si91–O290"]}, "barrier_eV": {"HSE06": 2.03, "HISS": 2.25, "LC-ωPBE": 2.35, "r²SCAN": 1.94, "r²SCAN+rVV10": 1.93, "RPBE": 1.77}, "reverse_barrier_eV": {"HSE06": 0.82, "HISS": 0.83, "LC-ωPBE": 0.82}, "reaction_energy_eV": {"HSE06": 1.21, "HISS": 1.42, "LC-ωPBE": 1.53}, "eV over the neutral dangling bond alone and H₂O in the gas": {"start": {"HSE06": -1.46, "HISS": -1.59, "LC-ωPBE": -1.5, "r²SCAN": -1.64, "r²SCAN+rVV10": -1.85, "RPBE": -0.98}, "top": {"HSE06": 0.56, "HISS": 0.66, "LC-ωPBE": 0.85, "r²SCAN": 0.29, "r²SCAN+rVV10": 0.08, "RPBE": 0.79}, "end": {"HSE06": -0.25, "HISS": -0.17, "LC-ωPBE": 0.02}}, "agreement_of_the_functionals": {"spread_of_the_barrier": "0.58 eV, or 29% of HSE06's barrier", "all_give_the_reaction_energy_one_sign": true}, "paths": {"HSE06": {"distance_along_it_angstrom": [0.0, 2.87, 7.17, 10.96, 13.21, 14.76, 17.52], "uncorrected_energy_eV": [0.0, 0.6, 1.6, 1.59, 2.03, 1.3, 1.2], "lengths_angstrom": {"Ge69–Si77": [2.4, 2.39, 2.39, 2.4, 2.39, 2.39, 2.77], "Si77–H292": [7.91, 8.56, 7.71, 6.61, 5.56, 4.7, 1.57], "Si91–O290": [7.38, 6.59, 3.93, 1.84, 1.74, 1.64, 1.64], "Hf140–O290": [2.17, 2.57, 5.54, 7.83, 7.8, 7.93, 7.85], "O290–H292": [0.99, 0.97, 0.96, 1.0, 1.24, 2.59, 4.71]}}, "r²SCAN": {"distance_along_it_angstrom": [0.0, 3.01, 6.84, 10.0, 12.29, 13.76, 16.67], "uncorrected_energy_eV": [0.0, 0.7, 1.54, 1.94, 1.93, 1.15, 1.03], "lengths_angstrom": {"Si77–H292": [7.91, 8.5, 7.97, 6.65, 5.56, 4.84, 1.58], "Si91–O290": [7.38, 6.51, 4.15, 2.41, 1.75, 1.64, 1.64], "Hf140–O290": [2.17, 2.65, 5.31, 7.3, 7.79, 7.94, 7.84], "O290–H292": [1.0, 0.97, 0.96, 0.97, 1.25, 2.52, 4.74]}}}, "hydrogen's_vibrations_in_r²SCAN": {"moving_atoms_with_all_others_held": ["H292"], "harmonic_modes_per_cm": {"start": [825, 1301, 2997], "top": [590, 1107, 3560], "end": [752, 778, 1597]}, "note": "The top's unstable mode needs atoms that are held here, so it isn't among these, and the top's zero-point term keeps a mode too many.", "zero_point_energy_to_add_eV": {"barrier": {"H": 0.008, "D": 0.006}, "reverse_barrier": {"H": 0.132, "D": 0.093}, "reaction_energy": {"H": -0.124, "D": -0.088}}}, "rates": {"about": "Estimates as (kT/h) exp(−barrier/kT), with any zero-point term above, and with no entropy or tunnelling. They are for atoms that already lie as at that end, so the supply of a reactant isn't in them. A barrier under 0.15 eV has none, nor has a path with no top between its ends, or an end that is held or that lies over a dip. The isotope ratio is from the harmonic partition functions of the modes above. An error of 0.1 eV is a factor of 18 at 125 °C, and of 6 at 400 °C.", "forward at 125 °C": {"log10_per_second": {"r²SCAN": -11.7, "r²SCAN+rVV10": -11.6, "RPBE": -9.6}, "spread_in_decades": 2.1}, "forward at 400 °C": {"log10_per_second": {"r²SCAN": -1.4, "r²SCAN+rVV10": -1.4, "RPBE": -0.2}, "spread_in_decades": 1.2}}, "electrons_in_HSE06": {"gap of Si₀.₅Ge₀.₅, eV": 0.74, "start": {"iao_charges": {"O290": -0.69, "H291": 0.44, "H292": 0.41, "Si91": 0.54}, "hirshfeld_spins": {"Si91": 0.55}, "localised orbitals over the valence edge of Si₀.₅Ge₀.₅": [{"eV": -0.53, "spin": "up", "filling": 1.0, "largest_shares": {"Si91": 0.37, "Ge81": 0.08, "Si88": 0.07}}, {"eV": 1.08, "spin": "down", "filling": 0.0, "largest_shares": {"Si91": 0.2, "Si88": 0.06, "Ge81": 0.04}}]}, "top": {"iao_charges": {"O290": -0.68, "H291": 0.41, "H292": 0.21, "Si91": 1.0}, "hirshfeld_spins": {"H292": 0.12, "Ge79": 0.11, "Ge84": 0.11, "Si92": 0.09}, "localised orbitals over the valence edge of Si₀.₅Ge₀.₅": [{"eV": 0.42, "spin": "up", "filling": 1.0, "largest_shares": {"H292": 0.15, "Ge79": 0.13, "Si92": 0.08, "Si76": 0.07}}]}, "end": {"iao_charges": {"O290": -0.82, "H291": 0.4, "H292": -0.16, "Si91": 1.08}, "hirshfeld_spins": {"Ge69": 0.21, "Si77": 0.06, "Si78": 0.05, "Si66": 0.04}, "localised orbitals over the valence edge of Si₀.₅Ge₀.₅": [{"eV": 0.22, "spin": "down", "filling": 0.0, "largest_shares": {"Ge69": 0.18, "Si77": 0.05, "Si78": 0.05, "H292": 0.04}}]}}, "ends_in_HSE06": {"start": [{"atom": "O290", "bonds_angstrom": {"H291": 0.962, "H292": 0.994, "Hf140": 2.173}, "bond_angles_degrees": [110.2, 113.3, 114.1]}, {"atom": "H291", "bonds_angstrom": {"O290": 0.962}}, {"atom": "H292", "bonds_angstrom": {"O290": 0.994}}, {"atom": "Si91", "bonds_angstrom": {"O97": 1.66, "Si88": 2.328, "Ge81": 2.351}, "bond_angles_degrees": [107.0, 107.2, 111.9]}], "end": [{"atom": "O290", "bonds_angstrom": {"H291": 0.959, "Si91": 1.637}, "bond_angles_degrees": [118.3]}, {"atom": "H291", "bonds_angstrom": {"O290": 0.959}}, {"atom": "H292", "bonds_angstrom": {"Si77": 1.572}}, {"atom": "Si91", "bonds_angstrom": {"O290": 1.637, "O97": 1.661, "Si88": 2.322, "Ge81": 2.338}, "bond_angles_degrees": [101.8, 106.6, 108.4, 108.5, 115.5, 116.2]}]}, "near_atoms_in_HSE06_angstrom": {"start": {"H292": [3.18, 0.89, 3.77], "O290": [2.99, 1.86, 3.9], "H291": [3.32, 2.36, 3.15], "Ge84": [1.88, 0.68, -1.33], "Si91": [-2.35, -0.99, -0.33], "O103": [0.2, 2.51, 1.3], "Ge81": [-0.78, -2.11, -1.66], "Si76": [0.64, -0.68, -2.88], "O101": [0.8, -2.93, 1.01], "O106": [2.8, -0.74, 1.39], "Si95": [3.51, -0.42, -0.05], "Si90": [0.32, -3.7, -0.34], "O272": [-1.21, -2.22, 2.66], "Si119": [0.3, -2.86, 2.55], "O97": [-3.45, -2.12, 0.19], "Si88": [-3.53, 0.62, -1.54], "O205": [-1.95, 2.06, 2.83], "O129": [-3.08, -0.28, 2.56], "O236": [1.53, -2.04, 3.24], "Si160": [3.0, -1.58, 2.74], "Si217": [-2.65, -1.7, 3.24], "O99": [4.71, 0.6, 0.38], "Si66": [1.95, -2.09, -4.26], "Ge85": [4.61, -2.09, -1.39], "O169": [3.61, -0.66, 3.93], "Si82": [1.91, -4.89, -1.57], "Si94": [-4.55, -3.27, -0.23], "Si77": [3.28, -3.45, -2.84], "H104": [2.97, 4.71, 1.18], "O242": [-4.16, 1.53, 4.21], "O143": [0.98, -0.43, 6.31], "Si282": [4.08, -1.05, 5.47], "O173": [1.87, 2.05, 6.65], "O139": [4.04, 0.43, 6.15], "O201": [4.38, 3.99, 4.62], "Hf140": [3.65, 2.61, 5.83], "Ge69": [4.7, -4.81, -4.2]}, "top, those over 0.1 Å from the start": {"H292": [0.0, 0.0, 0.0], "O290": [-1.09, -0.27, 0.52], "H291": [-1.31, 0.32, 1.26], "Ge84": [1.61, 0.52, -1.05], "Si91": [-2.28, -1.01, -0.53], "Ge81": [-0.75, -2.19, -1.82], "O106": [2.9, -0.88, 1.42], "O97": [-3.31, -2.07, 0.21], "Si160": [3.03, -1.61, 2.83], "Si94": [-4.48, -3.17, -0.23], "H104": [3.04, 4.8, 1.2], "O173": [1.88, 2.03, 6.52], "O201": [4.41, 3.85, 4.61], "Hf140": [3.73, 2.59, 5.94]}, "end, those over 0.1 Å from the start": {"H292": [2.03, -2.31, -1.63], "O290": [-1.44, -0.03, 0.61], "H291": [-0.91, -0.47, 1.28], "Si91": [-2.27, -0.97, -0.45], "Ge81": [-0.74, -2.18, -1.74], "O97": [-3.3, -2.08, 0.24], "O129": [-3.17, -0.31, 2.7], "Ge85": [4.75, -2.05, -1.35], "Si82": [1.89, -5.0, -1.49], "Si94": [-4.42, -3.21, -0.2], "Si77": [3.0, -3.19, -2.49], "O173": [1.86, 2.03, 6.51], "O201": [4.37, 3.87, 4.6], "Hf140": [3.7, 2.59, 5.93], "Ge69": [4.62, -4.72, -4.14]}}, "other_routes_in_r²SCAN": ["Its top lies 0.20 eV over the given one's.", "Its top lies 0.04 eV over the given one's.", "Its end relaxed to quite another structure."], "run_times": ["r²SCAN relaxation in our DFT code (289 atoms): 192 s on 16 vCPUs (AMD EPYC).", "r²SCAN single point with a search for lower states in our DFT code, 2 runs (288 to 289 atoms): 291 to 392 s each on 32 vCPUs (AMD EPYC, Intel Xeon).", "sketches of the reaction's routes from a model of springs: 7 s on 2 vCPUs (Intel Xeon).", "searches for saddles and their ends with a learned potential, and not DFT (291 atoms): 116 s on one shared H100.", "r²SCAN single point in our DFT code, 8 runs (291 atoms): 119 to 418 s each on 32 vCPUs (AMD EPYC, AMD EPYC 9755, Intel Xeon).", "r²SCAN relaxation of a reaction's end in our DFT code, 5 runs (288 to 291 atoms): 385 to 766 s each on 32 vCPUs (AMD EPYC 9755, Intel Xeon).", "r²SCAN relaxation of a reaction's end in our DFT code, 10 runs (291 atoms): 20 to 64 s each on one H100.", "search of the reaction's routes with the learned potential PET-MAD (291 atoms): 775 s on 16 vCPUs (Intel Xeon).", "r²SCAN elastic band in our DFT code, 3 runs (291 atoms): 285 to 527 s each on one H100.", "r²SCAN single point with a search for lower states in our DFT code, 3 runs (291 atoms): 21 to 31 s each on one H100.", "HSE06 relaxation in our DFT code (289 atoms): 46 s on one H200.", "HSE06 single point with a search for lower states in our DFT code (289 atoms): 80 s on one H200.", "HSE06 relaxation of a reaction's end in our DFT code, 2 runs (291 atoms): 49 to 50 s each on one H100.", "HSE06 elastic band in our DFT code (291 atoms): 1,056 s on one H100.", "HSE06 single point with a search for lower states in our DFT code, 3 runs (291 atoms): 74 to 171 s each on one H100.", "HSE06 relaxation of a reaction's end in our DFT code (288 atoms): 1,585 s on 32 vCPUs (Intel Xeon).", "HSE06 single point with a search for lower states in our DFT code (288 atoms): 1,108 s on 60 vCPUs (AMD EPYC).", "HISS single point with a search for lower states in our DFT code, 3 runs (291 atoms): 91 to 177 s each on one H100.", "HISS single point with a search for lower states in our DFT code (289 atoms): 98 s on one H200.", "HISS single point with a search for lower states in our DFT code (288 atoms): 4,106 s on 60 vCPUs (Intel Xeon).", "RPBE single point with a search for lower states in our DFT code, 3 runs (291 atoms): 17 to 27 s each on one H100.", "RPBE single point with a search for lower states in our DFT code, 2 runs (288 to 289 atoms): 175 to 307 s each on 32 vCPUs (Intel Xeon).", "r²SCAN+rVV10 single point with a search for lower states in our DFT code, 3 runs (291 atoms): 21 to 27 s each on one H100.", "r²SCAN+rVV10 single point with a search for lower states in our DFT code, 2 runs (288 to 289 atoms): 162 to 554 s each on 32 vCPUs (AMD EPYC).", "LC-ωPBE single point with a search for lower states in our DFT code, 4 runs (289 to 291 atoms): 162 to 435 s each on one H100.", "LC-ωPBE single point with a search for lower states in our DFT code (288 atoms): 4,476 s on 60 vCPUs (AMD EPYC).", "r²SCAN displacements of hydrogen in our DFT code, 3 runs (291 atoms): 532 to 645 s each on 32 vCPUs (AMD EPYC 9755, Intel Xeon)."]}